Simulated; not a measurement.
{"material": "amorphous Si₅₀Ge₃₃Mg₁₇ oxide", "family": "silicate glasses and oxynitrides", "design": {"base": "Si", "second": "Mg", "second_percent": 17, "third": "Ge", "third_percent": 33, "fourth": null, "fourth_percent": 0, "nitrogen": 0}, "nominal_atomic_percent": {"Ge": 11.66, "Mg": 6.01, "O": 64.66, "Si": 17.67}, "method": "One cell of this glass, which learned potentials quenched from the melt and DFT then relaxed. One cell's values scatter about the glass's. Springs kept the hot anions from pairing. So fast a quench leaves more disorder than a real glass has, and the composition may really crystallise or unmix. VASP then calculated the cells in r²SCAN+rVV10 at one k-point, without spin. A cell counts as relaxed if no force is over 0.15 eV/Å. A learned potential proposes how the ions follow a strain or a field, and directions in which it slides are pinned. That can leave one cell's modulus a fifth too high. The moduli are Voigt's averages, an upper bound. Neighbours are counted within 1.32 times the cation's usual distance to its three nearest anions, and their means are over the cations. The mean bond length averages each kind of bond's median. The formation energy is from the elements' crystals and molecules, whose runs had their own cutoff and k-meshes, with no correction. The electrons' responses are plain r²SCAN's. The spectrum is of independent electrons on a finer mesh, with the empty bands raised by HSE06's shift. Tauc's line is fitted where α is 30,000 to 200,000 per cm, and no gap is given where it ends well below the cells' lowest transitions. The index is at 633 nm, from ε∞ in a finite field, with that spectrum's dispersion.", "check_against_measurements": {"summary": "Against measurements on dense films and bulk glasses of oxides and oxynitrides, this method's mean error, and its root-mean-square error in a change, were: density 1% low and 5% (45 cases); Young's modulus 18% low and 21% (29 cases); index 1% high and 3% (34 cases); dielectric constant κ 3% low and 37% (76 cases); Tauc gap 13% low and 23% (31 cases, and 1 with no value). Over amorphous materials of all sorts, they were 1% high and 2% for 50 bond lengths, and 1% high and 13% for 53 coordination numbers. No formation energy or thermal conductivity was compared.", "properties": {"density": {"bar": "met", "least_change_taken_as_resolved": "12%"}, "Young's modulus": {"bar": "missed, with an error in a change of 21% (23% among films), against a bar of 11% and 64% for predicting no change", "least_change_taken_as_resolved": "26%"}, "refractive index": {"bar": "missed, with an error in a change of 4.1% among films, against a bar of 3.5% and 19% for predicting no change", "least_change_taken_as_resolved": "7%"}, "dielectric constant κ": {"bar": "missed, with an error in a change of 37% (45% among films), against a bar of 15% and 90% for predicting no change", "least_change_taken_as_resolved": "45%"}, "Tauc gap": {"bar": "missed, with an error in a change of 23%, against a bar of 9% and 39% for predicting no change", "least_change_taken_as_resolved": "26%"}, "mean bond length": {"bar": "missed, with an error in a change of 2.7% among films, against a bar of 2% and 22% for predicting no change", "least_change_taken_as_resolved": "4%"}, "mean coordination number": {"bar": "missed, with an error in a change of 13% (15% among films), against a bar of 10% and 69% for predicting no change", "least_change_taken_as_resolved": "17%"}}}, "atoms_in_the_cell": {"Ge": 12, "Mg": 6, "O": 64, "Si": 17}, "density_g_per_cm3": 2.961, "youngs_modulus_gpa": 64.6, "mean_coordination": 4.2, "mean_bond_length_angstrom": 1.745, "formation_energy_ev_per_atom": -2.484, "bulk_modulus_gpa": 41.883, "shear_modulus_gpa": 25.987, "failures": [], "structure_from_the_learned_potential": {"cubic_cell_side_angstrom": 11.314, "positions_angstrom": {"Ge": [[2.23, 10.474, 4.394], [4.782, 3.887, 4.114], [3.484, 4.858, 6.838], [6.3, 2.093, 7.836], [9.439, 1.244, 8.392], [9.921, 6.452, 11.245], [4.02, 1.329, 5.62], [7.719, 7.637, 5.475], [8.393, 11.147, 2.69], [3.649, 8.79, 8.563], [5.823, 4.771, 9.925], [3.832, 9.8, 1.738]], "Mg": [[2.409, 3.332, 2.499], [11.249, 8.883, 9.629], [7.282, 2.14, 4.947], [4.176, 6.115, 1.549], [8.21, 4.734, 3.841], [8.955, 9.21, 0.199]], "O": [[10.467, 1.985, 4.847], [8.103, 7.403, 0.603], [1.404, 8.512, 10.762], [11.169, 9.17, 7.493], [3.242, 1.688, 9.856], [3.329, 10.489, 8.87], [3.775, 11.03, 5.008], [1.086, 0.45, 4.37], [10.281, 10.719, 5.588], [3.534, 8.133, 1.204], [1.454, 0.224, 11.075], [4.189, 4.274, 10.363], [6.822, 3.74, 10.878], [5.211, 8.514, 7.85], [2.213, 8.236, 7.745], [6.287, 6.232, 9.089], [6.586, 8.752, 4.658], [2.189, 5.133, 5.735], [4.145, 6.245, 7.615], [10.458, 10.278, 10.771], [9.897, 4.353, 2.93], [10.538, 1.436, 0.365], [9.115, 4.898, 11.063], [1.608, 9.16, 5.34], [7.863, 1.619, 7.376], [8.784, 8.664, 6.436], [10.618, 6.605, 1.583], [10.116, 11.29, 3.058], [3.835, 4.692, 2.869], [9.176, 10.811, 7.987], [8.312, 0.056, 0.901], [8.403, 2.642, 1.144], [5.328, 9.838, 2.584], [2.528, 6.112, 0.283], [9.788, 7.836, 10.237], [2.434, 10.034, 2.733], [0.42, 6.981, 6.205], [10.195, 2.516, 7.398], [7.443, 0.626, 3.817], [5.67, 6.043, 0.288], [3.879, 10.99, 0.45], [8.524, 3.552, 5.437], [6.678, 6.755, 6.574], [8.531, 1.505, 9.949], [6.14, 7.362, 2.407], [3.584, 2.476, 4.333], [0.94, 4.517, 1.588], [2.87, 2.033, 1.24], [7.94, 9.419, 2.461], [8.434, 6.588, 4.372], [1.731, 3.735, 10.511], [0.628, 5.843, 3.804], [6.407, 3.537, 3.78], [5.644, 1.783, 6.109], [10.977, 4.436, 5.869], [5.823, 3.658, 8.383], [11.098, 0.92, 9.136], [2.879, 3.754, 8.075], [7.509, 5.113, 1.803], [3.199, 1.239, 7.186], [5.408, 0.82, 8.682], [4.787, 4.434, 5.779], [3.82, 7.848, 10.004], [0.151, 5.788, 10.525]], "Si": [[5.64, 6.913, 7.767], [8.011, 4.099, 0.599], [11.028, 5.343, 2.535], [9.991, 3.141, 5.918], [6.917, 6.542, 1.205], [2.671, 7.719, 11.14], [8.927, 1.431, 0.207], [6.525, 8.838, 3.063], [10.765, 0.466, 4.468], [3.818, 0.666, 8.569], [2.823, 0.902, 0.177], [3.042, 3.437, 9.643], [1.05, 8.39, 6.643], [1.262, 5.039, 0.041], [0.665, 5.586, 5.406], [9.756, 9.863, 6.847], [11.216, 0.373, 10.648]]}}, "structure_relaxed_by_dft": {"cubic_cell_side_angstrom": 11.221, "positions_angstrom": {"Ge": [[2.175, 10.441, 4.293], [4.788, 3.852, 4.044], [3.517, 4.835, 6.761], [6.281, 2.05, 7.79], [9.411, 1.241, 8.364], [9.749, 6.395, 11.112], [4.01, 1.303, 5.554], [7.684, 7.566, 5.436], [8.289, 11.042, 2.7], [3.691, 8.677, 8.439], [5.76, 4.715, 9.899], [3.792, 9.751, 1.672]], "Mg": [[2.384, 3.312, 2.504], [11.068, 8.857, 9.514], [7.293, 2.132, 4.968], [4.082, 6.11, 1.55], [8.135, 4.713, 3.835], [8.838, 9.154, 0.232]], "O": [[10.235, 1.984, 4.826], [7.998, 7.357, 0.632], [1.369, 8.437, 10.531], [11.138, 9.107, 7.428], [3.218, 1.668, 9.746], [3.308, 10.356, 8.793], [3.741, 10.913, 4.93], [1.062, 0.551, 4.337], [10.193, 10.662, 5.568], [3.447, 8.085, 1.155], [1.49, 0.218, 11.067], [4.09, 4.275, 10.236], [6.644, 3.616, 10.907], [5.305, 8.425, 7.821], [2.344, 8.152, 7.471], [6.362, 6.14, 9.072], [6.477, 8.659, 4.688], [2.256, 5.203, 5.641], [4.212, 6.16, 7.617], [10.379, 10.191, 10.777], [9.801, 4.288, 2.926], [10.467, 1.438, 0.427], [8.903, 4.848, 10.948], [1.497, 9.1, 5.159], [7.845, 1.565, 7.307], [8.734, 8.59, 6.409], [10.48, 6.54, 1.538], [10.02, 11.188, 3.036], [3.809, 4.672, 2.833], [9.155, 10.693, 8.009], [8.22, 0.025, 0.903], [8.321, 2.593, 1.214], [5.244, 9.767, 2.597], [2.439, 6.054, 0.253], [9.615, 7.791, 10.105], [2.366, 10.072, 2.611], [0.385, 6.937, 6.123], [10.159, 2.537, 7.4], [7.347, 0.601, 3.844], [5.582, 5.983, 0.297], [3.948, 10.943, 0.395], [8.439, 3.637, 5.498], [6.732, 6.608, 6.545], [8.477, 1.532, 9.897], [6.01, 7.292, 2.424], [3.566, 2.461, 4.276], [0.892, 4.445, 1.546], [2.934, 2.09, 1.204], [7.846, 9.312, 2.488], [8.385, 6.587, 4.258], [1.65, 3.669, 10.359], [0.645, 5.803, 3.724], [6.412, 3.467, 3.733], [5.626, 1.762, 6.059], [10.986, 4.373, 5.804], [5.783, 3.604, 8.347], [11.061, 0.898, 9.118], [2.838, 3.703, 7.934], [7.412, 5.074, 1.843], [3.166, 1.199, 7.109], [5.387, 0.761, 8.609], [4.82, 4.417, 5.704], [3.794, 7.722, 9.882], [0.056, 5.697, 10.392]], "Si": [[5.715, 6.817, 7.749], [7.873, 4.026, 0.654], [10.913, 5.288, 2.49], [9.907, 3.166, 5.927], [6.816, 6.488, 1.231], [2.611, 7.643, 10.984], [8.858, 1.413, 0.249], [6.421, 8.755, 3.091], [10.647, 0.498, 4.439], [3.795, 0.623, 8.485], [2.865, 0.937, 0.165], [2.978, 3.401, 9.508], [1.07, 8.334, 6.516], [1.188, 4.968, 11.216], [0.706, 5.563, 5.327], [9.705, 9.786, 6.82], [11.163, 0.364, 10.638]]}}, "run_times": ["melt and quench on the learned potential PET-MAD-S 1.6 (with VASP's single points, to correct its pressure), 6 runs (99 to 102 atoms): 3,163 to 7,877 s each on 4 vCPUs (AMD EPYC, Intel Xeon).", "r²SCAN+rVV10 relaxation in VASP, 6 runs (99 to 102 atoms): 500 to 1,490 s each on 16 vCPUs (AMD EPYC, Intel Xeon).", "r²SCAN response to a field in VASP, 4 runs (99 to 102 atoms): 1,057 to 1,575 s each on 16 vCPUs (AMD EPYC, Intel Xeon).", "r²SCAN response to a field in VASP (again, by damped steps, as the Born charges had missed their sum rule), 3 runs (102 atoms): 1,333 to 1,842 s each on 16 vCPUs (AMD EPYC).", "r²SCAN+rVV10 force constants in VASP, 4 runs (99 to 102 atoms): 753 to 1,124 s each on 16 vCPUs (AMD EPYC, Intel Xeon).", "r²SCAN+rVV10 elastic constants in VASP, 6 runs (99 to 102 atoms): 1,227 to 3,264 s each on 16 vCPUs (AMD EPYC, Intel Xeon).", "HSE06 levels in VASP, 4 runs (99 to 102 atoms): 122 to 194 s each on 16 vCPUs (AMD EPYC, Intel Xeon).", "r²SCAN optical spectrum in VASP, 4 runs (99 to 102 atoms): 383 to 759 s each on 16 vCPUs (AMD EPYC)."]}